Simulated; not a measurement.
{"formula": "Pd3Sn", "space_group": "Pm-3m", "property": "Mössbauer parameters", "of": {"nucleus": "119Sn"}, "method": {"name": "r²SCAN", "program": "dft", "known_error": "In our tests its isomer shifts missed 27 measured ones by 0.12 mm/s on average, and its splittings were typically a quarter off, and too large for tin(II)."}, "notes": ["The parameters are for atoms at rest.", "The isomer shift is against CaSnO₃ or SnO₂, from the density at the nucleus by a straight line that is fitted to measured shifts. How well it ranks similar crystals hasn't been tested.", "The values leave out spin–orbit coupling."], "caution": "The crystal's structure or ground state is in some doubt; see the notes after the results.", "structure": {"cell": {"a": 4.002}, "sites": [["Pd", "3c", 0, 0.5, 0.5], ["Sn", "1a", 0, 0, 0]], "relaxed_in": "r²SCAN", "starting_structure": "a measured one from the Crystallography Open Database"}, "values": {"sites": {"Sn": {"isomer_shift_mm_per_s": 1.71, "quadrupole_splitting_mm_per_s": 0}}}, "ground_state": {"method": "r²SCAN", "program": "dft", "energy_above_hull_meV_per_atom": 0, "magnetic_order": "none"}, "notes_on_the_results": {"notes": ["By Löwdin's projections, Sn's valence shell holds 1.43 s and 2.47 p electrons. These counts move charge from anions to cations, so they compare only between sites with like neighbours, and to about 0.03 electron. In a few test crystals an s electron was worth about +3.6 mm/s of shift, and a p electron −0.4.", "The remaining notes are on the crystal's structure and ground state.", "Learned potentials relaxed some other structures of this formula and put them higher, and DFT didn't calculate them, so one may still be lower.", "Spin–orbit coupling takes the ground state's density of states at the Fermi level from 0.21 to 0.16 per eV per atom."]}, "run_times": {"this_property": ["r²SCAN single point with electric field gradients, 2 runs (4 atoms): 13 s (6,912 k-points) and 21 s (16,384 k-points) on 4 vCPUs (Intel Xeon).", "r²SCAN single point (4 atoms, 3,456 k-points): 17 s on 4 vCPUs (Intel Xeon).", "Together these used 3.4 vCPU-minutes."]}}